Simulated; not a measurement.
{"formula": "PaPuGa6", "space_group": "P-6m2", "property": "optical response and colour of a metal", "method": {"name": "r²SCAN", "program": "dft", "known_error": "In our tests on 21 metals, its reflectance near 633 nm missed the measured one by 4 percentage points in the median, but by 19 to 28 in copper, TiN and AuAl₂, and in an earlier test by 38 in VN."}, "notes": ["The spectrum is that of independent particles, without local fields or spin–orbit coupling. The free electrons' damping isn't calculated, but taken as 0.1 eV. The transitions between bands are smeared by 0.1 eV, and their lifetimes, which would smooth peaks and dips, are left out.", "A reflectance is a flat surface's at normal incidence, and the colour is that of its mirror reflection in daylight. They and ε are means over polarisations. The film is free-standing and has that mean ε, and the sunlight is AM1.5G. The sphere is far smaller than the wavelength, and a value for a range is a mean over photon energy.", "These are the figures of the magnetic order that is given, and can change much with that order. The plasma energy and colour can be far off if the moments are false. Correlation, which makes the electrons of a narrow f band heavier, is left out, so the real plasma energies are probably lower. r²SCAN misplaces the f levels of Pa and Pu, so the transitions from or to them are unreliable.", "The lowest plasmon is taken as the first energy at which ε₁ rises through zero with an ε₂ under 2, or under 5 if that zero is sharp. The strongest peak of energy loss can lie far higher. Over 8 eV ε₁ often grazes zero, so the plasmon can be many eV wide, and another zero could have counted. Its energy hasn't been tested against measurement.", "The remaining notes are on the crystal's structure and ground state.", "Few compounds of Pa have been made, so a missing competing phase is likelier than usual.", "A partly filled 5f shell has several states in r²SCAN, and a calculation can end in one that is up to 0.1 eV per atom above the lowest, with another gap and another ranking of the magnetic orders. In our tests, r²SCAN's volumes for metals with moments on uranium, plutonium or americium ran from 6% too small to 15% too large.", "DFT can miss strong correlation in the 5f bands of protactinium and plutonium, so the real states at the Fermi level may be quite different.", "r²SCAN can give a metal moments that are too large, or that the real one lacks, and can choose the wrong order."], "caution": "The crystal's structure or ground state is in some doubt; see the notes after the results.", "structure": {"cell": {"a": 6.31, "c": 4.479}, "sites": [["Pa", "1a", 0, 0, 0], ["Pu", "1d", "1/3", "2/3", 0.5], ["Ga", "3j", 0.518, 0.482, 0], ["Ga", "3k", 0.811, 0.189, 0.5]], "relaxed_in": "r²SCAN", "starting_structure": "a calculated one from the Open Quantum Materials Database"}, "values": {"unscreened_plasma_energy_of_free_electrons_eV": 2.68, "least_unscreened_plasma_energy_over_polarisations_eV": 2.11, "polarisation_of_plasmon_and_onset": "along c", "lowest_plasmon_eV": 14.48, "interband_onset_eV": null, "reflectance_percent": {"450 nm": 52, "550 nm": 58, "633 nm": 60, "650 nm": 60}, "permittivity_at_633_nm": {"ε1": -1.1, "ε2": 28}, "interband_ε2": {"0.5 eV": 78, "0.75 eV": 56, "1 eV": 47, "1.25 eV": 41, "1.5 eV": 36, "2 eV": 27, "3 eV": 20, "5 eV": 12}, "plasmonic_quality_−ε1/ε2_at_633_nm": 0.04, "colour_CIELAB": {"L*": 81, "a*": 1, "b*": 4, "C*": 4}, "sunlight_absorbed_by_an_opaque_piece_percent": 39, "daylight_through_a_10_nm_film_percent": 18, "width_of_hyperbolic_range_eV": 0.0, "absorption_of_a_small_sphere_in_water_um2_per_um3": {"400 to 700 nm": 12, "700 to 1350 nm": 3.7}, "mean_interband_ε2_from_800_to_2500_nm": 49}, "ground_state": {"method": "r²SCAN", "program": "dft", "energy_above_hull_meV_per_atom": 0, "magnetic_order": "ferrimagnetic"}, "notes_on_the_results": {"notes": ["The free electrons' plasma energy is 2.68 eV (2.1 across c and 3.5 along c). The plasmon is given for light polarised along c, where the crystal conducts best. With the transitions between bands, the lowest plasmon lies at 14.48 eV, where that polarisation's ε₁ rises through zero and ε₂, with the free electrons' part, is 0.27.", "For light polarised along c, the ε₂ of the transitions between bands is already over 1 at 0.3 eV, the lowest energy that is looked at, so no onset is given. A clear window, in which it stays under 1 just above the plasmon, is looked for only where the plasmon lies under 5 eV.", "The absorption of a small sphere of it in water has no strong, clear peak between 0.5 and 5 eV, but rises to 44 μm² per μm³ by 5 eV. The sphere's plasmon needs ε₁ near −3.5 and a small ε₂.", "From 0.3 eV, the lowest energy that is looked at, to 1.58 eV, ε₁ is negative for one polarisation and positive for another, and that is the widest of several such stretches. But to count as hyperbolic it has to be larger in size than ε₂ in both, and no such range is 0.05 eV wide. Within that stretch it comes nearest at 1.19 eV, where ε is 18 + 42i across c and −17 + 41i along c.", "The remaining notes are on the crystal's structure and ground state.", "The ground state's moments on protactinium and plutonium are the spins alone, without the orbital moments that spin–orbit coupling brings. The real moments on protactinium and plutonium, and their order, may be quite different, and in many such metals they vanish.", "Spin–orbit coupling takes the ground state's density of states at the Fermi level from 0.56 to 0.83 per eV per atom. So large a change may come from a sharp peak, and is then unreliable."]}, "run_times": {"this_property": ["r²SCAN single point with independent-particle optics (8 atoms, 704 k-points, 70 empty bands, k·p interpolation between the k-points, spin-polarised): 82 min on 4 vCPUs (AMD EPYC)."]}}